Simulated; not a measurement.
{"formula": "Si1.875Fe1.125N4", "space_group": "P6_3/m", "property": "random alloy", "of": {"alloy": "(Si1-xFex)3N4", "x": 0.375}, "method": {"name": "r²SCAN on a special quasirandom cell of 56 atoms, at 0 K and without the entropy of mixing; the gap is HSE06's without spin–orbit coupling, from that cell's highest filled level to its lowest empty one", "program": "The DFT code, and icet 4.0 for the arrangement", "known_error": "In our tests on 44 magnetic insulators of 3d metals, HSE06 missed the measured gap, mostly an edge of absorption, by 0.7 eV on average, and was usually too wide."}, "notes": ["The gap is that of one small arrangement, whose outermost levels may lie on a few atoms, so it can differ in a larger cell.", "Without a U, r²SCAN's gap in a compound with moments on an open d shell can be several times too narrow, or missing.", "HSE06 can hold up the moments of an open d shell, and open a false gap in a compound that is really a metal, or make a real gap far too wide.", "r²SCAN can choose the wrong magnetic order for an end member, or give one to a crystal that really has none.", "The distances are means over each shared site's 4 nearest atoms."], "values": {"band_gap_eV": 0.35, "mixing_energy_meV_per_atom": 106.7, "interaction_parameter_eV_per_shared_site": 1.063, "formation_energy_eV_per_atom": -0.588, "net_spin_moment_μB_per_atom": null, "mean_sizes_of_spin_moments_in_atomic_spheres_μB": {"Fe": 2.72, "N": 0.05}, "density_g_per_cm3": 3.65, "volume_Å3_per_atom": 11.16, "volume_above_vegards_law_percent": 3.1, "mean_nearest_neighbour_distances_Å": {"Si–N": 1.74, "Fe–N": 1.85}}, "structure": {"cell": {"a": 7.77, "c": 2.988}, "sites": [[{"Si": 0.625, "Fe": 0.375}, "6h", 0.1728, 0.4046, 0.25], ["N", "2c", "1/3", "2/3", 0.25], ["N", "6h", 0.3301, 0.3017, 0.25]], "relaxed_in": "r²SCAN", "starting_structure": "one between the relaxed Si3N4 and Fe3N4, both begun in the structure of Si3N4, which is a measured one from the Crystallography Open Database"}, "ground_state": {"method": "r²SCAN", "program": "dft", "energy_above_hull_meV_per_atom": 263}, "notes_on_the_results": {"notes": ["Among measured and predicted phases the hull is of Si3N4 (P6_3/m), FeN (F-43m) and solid N2 (Pa-3), and lies 156 meV per atom below the end members in this structure, from which the mixing energy is taken.", "The cell's spins were started in the antiferromagnetic order that was found for Fe3N4. No other start was tried, so a lower state may exist, and a real alloy's spins may be disordered. The mixing energy is taken from each end member's own lowest state, which for Si3N4 has no moments.", "The cell's net moment of 0.04 μB per atom doesn't count as a value, since it depends on how this one arrangement shares the atoms between the two directions of spin.", "The structure is the supercell's average, in Si3N4's symmetry, and the atoms lie up to 0.18 Å from its sites. A learned potential took the relaxation's first steps, and DFT finished it.", "The formation energy is relative to diamond Si, ferromagnetic bcc Fe and N₂ molecules."]}, "run_times": {"this_property": ["r²SCAN single point, 2 runs (14 atoms): 7 s (72 k-points, spin-polarised) and 8 s (325 k-points) on 4 vCPUs (Intel Xeon).", "r²SCAN relaxation (14 atoms, 72 k-points, 4 steps): 6 s on 4 vCPUs (Intel Xeon).", "r²SCAN single point with band energies, 2 runs (14 atoms, 72 k-points): 5 s (bands at 9 k-points) and 15 s (bands at 65 k-points) on 4 vCPUs (Intel Xeon).", "The learned potential PET-OMat, first guess at the structure, which DFT may not use (14 atoms): 12 s on 4 vCPUs (AMD EPYC).", "r²SCAN single point, 8 runs (14 atoms): from 12 s (63 k-points, spin-polarised) to 50 s (300 k-points, spin-polarised, light settings) on 4 vCPUs (Intel Xeon), summing to 3.3 min.", "r²SCAN single point, 38 runs: from 4 s (14 atoms, 300 k-points, spin-polarised, light settings) to 5.8 min (56 atoms, 175 k-points, spin-polarised) on 16 vCPUs, summing to 24 min.", "r²SCAN relaxation, 18 runs: from 8 s (14 atoms, 325 k-points, 6 steps) to 3.7 min (28 atoms, 408 k-points, spin-polarised, 6 steps) on 16 vCPUs, summing to 14 min.", "r²SCAN single point with band energies, 6 runs (spin-polarised): from 33 s (14 atoms, 816 k-points, bands at 21 k-points) to 7.0 min (56 atoms, 175 k-points, bands at 40 k-points) on 16 vCPUs, summing to 16 min.", "The learned potential PET-OMat, relaxations of the shaken end members, with the choice of their supercell (56 atoms): 28 s on 4 vCPUs (AMD EPYC).", "icet and the learned potential PET-OMat, search for a special quasirandom structure, and its relaxation to start DFT from (56 atoms): 28 s on 4 vCPUs (AMD EPYC).", "r²SCAN relaxation, unconverged, 2 runs (56 atoms, 80 k-points, spin-polarised, 6 steps): 9.1 to 9.8 min each on 16 vCPUs (Intel Xeon).", "HSE06 single point with band energies, 4 runs (56 atoms, 18 k-points, spin-polarised): from 4.2 min (bands at 7 k-points) to 7.0 min (bands at 15 k-points) on 32 vCPUs (Intel Xeon), summing to 21 min.", "PBEsol+U single point, 5 runs (56 atoms, 6 k-points, spin-polarised): 42 to 82 s each on 4 vCPUs (Intel Xeon), summing to 6.0 min.", "PBEsol+U search for the lowest filling of the orbitals (56 atoms, 6 k-points, spin-polarised, light settings): 4.4 min on 16 vCPUs (Intel Xeon).", "Together these used 33 vCPU-hours.", "Its runs, timed or not, include those on its pure end members."]}}